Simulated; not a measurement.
{"formula": "RbAsTe2", "space_group": "P1", "property": "Bader charges", "method": {"name": "r²SCAN+rVV10, with Bader's analysis of the density", "program": "our DFT code", "known_error": "In our tests on over 100 crystals, our DFT code's and VASP's mean charges of an element differed by 0.01 e in the median, and by about 0.3 e at most, in perchlorates, where our DFT code's match a calculation with all the electrons."}, "notes": ["Sites are numbered by element in the order of the structure's list, and are given only where an element's atoms differ by 0.05 e or more.", "A Bader charge is not an oxidation state: in a salt it's usually smaller, and in an alloy it also counts how the atoms share the space.", "Our own script averages the atoms' charges, and gives any maximum of the density on a bond between two like atoms of a non-metal or metalloid to those atoms.", "The values leave out spin–orbit coupling.", "The remaining notes are on the crystal's structure and ground state.", "Without spin–orbit coupling, a narrow gap in r²SCAN+rVV10 of a compound of Sb, Te, Hg or Tl can be too wide as well as too narrow."], "caution": "The crystal's structure or ground state is in some doubt; see the notes after the results.", "structure": {"cell": {"a": 5.602, "b": 5.679, "c": 9.826, "alpha": 88.96, "beta": 72.77, "gamma": 90.28}, "sites": [["Rb", "1a", 0, 0, 0], ["Rb", "1a", 0.2231, 0.4802, 0.6339], ["As", "1a", 0.3564, 0.4863, 0.2373], ["As", "1a", 0.8676, 0.979, 0.3967], ["Te", "1a", 0.3683, 0.9434, 0.3152], ["Te", "1a", 0.5041, 0.5156, 0.9645], ["Te", "1a", 0.7187, 0.9641, 0.6696], ["Te", "1a", 0.8559, 0.4398, 0.3194]], "relaxed_in": "r²SCAN+rVV10", "starting_structure": "a calculated one from the Alexandria database"}, "values": {"mean_charges_e": {"Rb": 0.82, "As": 0.03, "Te": -0.42}, "charges_of_unlike_sites_e": {"Te1": -0.24, "Te2": -0.61, "Te3": -0.61, "Te4": -0.24}, "mean_basin_volumes_Å3": {"Rb": 32.3, "As": 23.3, "Te": 46.8}}, "ground_state": {"method": "r²SCAN+rVV10", "program": "our DFT code", "energy_above_hull_meV_per_atom": 66, "magnetic_order": "none"}, "notes_on_the_results": {"notes": ["The remaining notes are on the crystal's structure and ground state.", "The crystal's relaxation moved far from the starting structure."]}, "run_times": {"this_property": ["Our DFT code, r²SCAN+rVV10 single point with Bader charges (8 atoms, 140 k-points): 25 s on 16 vCPUs (Intel Xeon)."]}}